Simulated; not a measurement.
{"formula": "Y2Sc", "space_group": "R3m", "property": "optical response and colour of a metal", "method": {"name": "r²SCAN", "program": "dft", "known_error": "In our tests on 21 metals, its reflectance near 633 nm missed the measured one by 4 percentage points in the median, but by 19 to 28 in copper, TiN and AuAl₂, and in an earlier test by 38 in VN."}, "notes": ["The spectrum is that of independent particles, without local fields or spin–orbit coupling. The free electrons' damping isn't calculated, but taken as 0.1 eV. The transitions between bands are smeared by 0.1 eV, and their lifetimes, which would smooth peaks and dips, are left out.", "A reflectance is a flat surface's at normal incidence, and the colour is that of its mirror reflection in daylight. They and ε are means over polarisations. The film is free-standing and has that mean ε, and the sunlight is AM1.5G. The sphere is far smaller than the wavelength, and a value for a range is a mean over photon energy.", "These are the figures of the magnetic order that is given, and can change much with that order. The plasma energy and colour can be far off if the moments are false.", "The lowest plasmon is taken as the first energy at which ε₁ rises through zero with an ε₂ under 2, or under 5 if that zero is sharp. The strongest peak of energy loss can lie far higher. Over 8 eV ε₁ often grazes zero, so the plasmon can be many eV wide, and another zero could have counted. Its energy hasn't been tested against measurement.", "The remaining notes are on the crystal's structure and ground state.", "r²SCAN can give a metal moments that are too large, or that the real one lacks, and can choose the wrong order."], "structure": {"cell": {"a": 3.527, "c": 25.473}, "sites": [["Y", "3a", 0, 0, 0], ["Y", "3a", 0, 0, 0.2163], ["Sc", "3a", 0, 0, 0.4421]], "relaxed_in": "r²SCAN", "starting_structure": "a calculated one, made by putting other elements into a structure from the Materials Project or the Crystallography Open Database and relaxing it with the learned potential PET-OMat"}, "values": {"unscreened_plasma_energy_of_free_electrons_eV": 2.53, "least_unscreened_plasma_energy_over_polarisations_eV": 1.48, "polarisation_of_plasmon_and_onset": "across c", "lowest_plasmon_eV": 12.12, "interband_onset_eV": null, "reflectance_percent": {"450 nm": 54, "550 nm": 56, "633 nm": 55, "650 nm": 56}, "permittivity_at_633_nm": {"ε1": -2.4, "ε2": 19}, "interband_ε2": {"0.5 eV": 46, "0.75 eV": 34, "1 eV": 29, "1.25 eV": 27, "1.5 eV": 24, "2 eV": 19, "3 eV": 9.8, "5 eV": 3.5}, "plasmonic_quality_−ε1/ε2_at_633_nm": 0.12, "colour_CIELAB": {"L*": 79, "a*": 0, "b*": 2, "C*": 2}, "sunlight_absorbed_by_an_opaque_piece_percent": 44, "daylight_through_a_10_nm_film_percent": 26, "width_of_hyperbolic_range_eV": 0.0, "absorption_of_a_small_sphere_in_water_um2_per_um3": {"400 to 700 nm": 20, "700 to 1350 nm": 5.2}, "mean_interband_ε2_from_800_to_2500_nm": 31}, "ground_state": {"method": "r²SCAN", "program": "dft", "energy_above_hull_meV_per_atom": 53, "magnetic_order": "ferrimagnetic"}, "notes_on_the_results": {"notes": ["The free electrons' plasma energy is 2.53 eV (2.9 across c and 1.5 along c). The plasmon is given for light polarised across c, where the crystal conducts best. That polarisation's ε₁ first rises through zero at 0.43 eV, but with an ε₂ of 33 that is too damped to count as a plasmon. The lowest zero that is sharp, or has little loss, is the plasmon at 12.12 eV. By axis, the lowest plasmons are: none under 8 eV (a zero at 0.43 eV is too damped) across c and 6.72 eV (a zero at 0.13 eV is too damped) along c.", "Up to 8 eV, the mean ε₂ of the transitions between bands has local peaks of 49 at 0.6 eV and 3.9 at 7.2 eV. For light polarised across c, the ε₂ of the transitions between bands is already over 1 at 0.3 eV, the lowest energy that is looked at, so no onset is given. A clear window, in which it stays under 1 just above the plasmon, is looked for only where the plasmon lies under 5 eV.", "At 633 nm, depending on the polarisation, it reflects 57% across c and 53% along c, a contrast of 4 points.", "Between 0.5 and 5 eV, a small sphere of it in water absorbs with its most prominent peak at 4.80 eV, where its cross-section for each volume is 123 μm² per μm³ and ε is −2.5 + 3.0i for the polarisation that absorbs most. The sphere's plasmon needs ε₁ near −3.5 and a small ε₂.", "From 1.07 eV to 1.73 eV, ε₁ is negative for one polarisation and positive for another, and that is the widest of several such stretches. But to count as hyperbolic it has to be larger in size than ε₂ in both, and no such range is 0.05 eV wide. Within that stretch it comes nearest at 1.36 eV, where ε is 7.7 + 26i across c and −5.8 + 25i along c.", "The remaining notes are on the crystal's structure and ground state.", "Another structure of this formula, one from Alexandria in space group C2/m, lies 20 meV per atom below the crystal."]}, "run_times": {"this_property": ["r²SCAN single point with independent-particle optics (3 atoms, 2,700 k-points, 59 bands, k·p interpolation between the k-points, spin-polarised): 98 s on 4 vCPUs (AMD EPYC)."]}}